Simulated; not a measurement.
{"formula": "Bi3ScSe6", "space_group": "P2_1/m", "property": "surface energy and band edges", "of": {"face": "(0 0 1)", "termination": "Se, with Se at 1.33 Å, Bi at 1.91 Å and Bi at 3.22 Å beneath it as cut"}, "method": {"name": "r²SCAN+rVV10 on a slab, with HSE06 for the band edges that are marked so", "program": "dft", "known_error": "In our tests on ten faces, ionisation energies were on average 0.4 eV off in HSE06 and 0.8 in r²SCAN, and up to 1.1 and 1.7 too low (MgO), and seven faces' affinities 0.3 and 0.4 eV off on average, and up to 0.9 and 1.2; the surface energy is untested."}, "notes": ["The cut isn't flat, but goes round some atoms.", "The slab is bare and stoichiometric. A learned potential (PET-OMat) chose its cut and starting positions, from which r²SCAN+rVV10 relaxed it, with its middle held. A reconstruction may have been missed.", "The remaining notes are on the crystal's structure and ground state.", "The ground state's band edges weren't searched for again with spin–orbit coupling, so its gap with that may be too wide. The ground state's two gaps alone don't show whether spin–orbit coupling has inverted the bands.", "Without spin–orbit coupling, the gap in r²SCAN+rVV10 of a compound of Pb, Bi or Po can be far wider than the real one, as it is in PbTe and Bi₂Te₃.", "With spin–orbit coupling a gap in r²SCAN+rVV10 is usually too narrow, unless the bands are inverted, so it needn't be nearer the real one than the gap without."], "caution": "Some of these results are doubtful; see the notes after them.", "structure": {"cell": {"a": 11.998, "b": 4.002, "c": 11.853, "beta": 106.01}, "sites": [["Bi", "2e", 0.018, 0.25, 0.3062], ["Bi", "2e", 0.4102, 0.25, 0.8518], ["Bi", "2e", 0.6626, 0.25, 0.5791], ["Sc", "2e", 0.8193, 0.25, 0.9659], ["Se", "2e", 0.0402, 0.25, 0.9043], ["Se", "2e", 0.2102, 0.25, 0.2216], ["Se", "2e", 0.3768, 0.25, 0.0726], ["Se", "2e", 0.4082, 0.25, 0.5886], ["Se", "2e", 0.7534, 0.25, 0.1869], ["Se", "2e", 0.8786, 0.25, 0.5279]], "relaxed_in": "r²SCAN+rVV10", "starting_structure": "a calculated one from the Alexandria database", "slab": {"atoms": 40, "thickness_A": 22.8, "surface_cell": {"a": 4.0, "b": 12.0, "gamma": 90.0}}}, "values": {"surface_energy_J_per_m2": 0.39, "ionisation_energy_eV": 5.74, "electron_affinity_eV": 4.83, "ionisation_energy_hse06_eV": 5.92, "electron_affinity_hse06_eV": 4.75, "gap_at_face_eV": 0.91, "tensile_surface_stress_averaged_over_directions_N_per_m": 0.1, "outer_atoms_move_out_from_slab_middle_A": {"Se": -0.12}}, "ground_state": {"method": "r²SCAN+rVV10", "program": "dft", "energy_above_hull_meV_per_atom": 85, "magnetic_order": "none"}, "notes_on_the_results": {"notes": ["The surface stress isn't converged with thickness: a thinner slab gives 0.7 N/m.", "The cut breaks 8.3 Bi–Se (3.09 to 3.11 Å) bonds per nm², besides 4.2 Bi–Se (3.48 Å) contacts, for the two new faces together.", "The values leave out spin–orbit coupling, which takes the crystal's gap from 0.91 to 0.35 eV, and can move both band edges. If it inverts the bands, the real face may have states that cross the gap."]}, "run_times": {"this_property": ["The learned potential PET-OMat, first guess at the structure, which DFT may not use (20 atoms): 8 s on 4 vCPUs (Intel Xeon).", "The learned potential PET-OMat, screening and relaxations of candidate slabs, 3 runs (at most 128 atoms): from 47 s (1 face) to 8.9 min (13 faces) on 16 vCPUs, summing to 10 min.", "r²SCAN+rVV10 relaxation in a fixed cell (40 atoms, 8 k-points, cell with vacuum, 8 steps): 47 s on 16 vCPUs (AMD EPYC).", "r²SCAN+rVV10 relaxation in a fixed cell (20 atoms, 8 k-points, cell with vacuum, 6 steps): 33 s on 4 vCPUs (Intel Xeon 6975P-C).", "r²SCAN+rVV10 single point (40 atoms, 14 k-points, cell with vacuum): 3 s on one H100 GPU.", "r²SCAN+rVV10 single point, 4 runs (20 atoms): from 15 s (63 k-points) to 37 s (21 k-points, cell with vacuum) on 4 vCPUs, summing to 1.8 min.", "r²SCAN+rVV10 relaxation in a fixed cell, 6 runs (cell with vacuum): from 13 s (20 atoms, 8 k-points, 7 steps) to 65 s (60 atoms, 12 k-points, 7 steps) on 16 vCPUs, summing to 4.2 min.", "r²SCAN+rVV10 single point, 7 runs (cell with vacuum): from 9 s (20 atoms, 21 k-points) to 41 s (60 atoms, 14 k-points) on 16 vCPUs (AMD EPYC), summing to 2.5 min.", "r²SCAN+rVV10 single point, 3 runs (20 atoms, 8 k-points, cell with vacuum): 29 to 38 s each on 4 vCPUs, summing to 1.7 min.", "r²SCAN+rVV10 single point with band energies, 5 runs: from 7 s (20 atoms, 36 k-points, bands at 1 k-point) to 2.1 min (60 atoms, 14 k-points, bands at 21 k-points, cell with vacuum) on 16 vCPUs, summing to 4.7 min.", "r²SCAN+rVV10 single point with band energies (20 atoms, 18 k-points, bands at 1 k-point): 28 s on 4 vCPUs (Intel Xeon).", "HSE06 single point with band energies (20 atoms, 36 k-points, bands at 7 k-points): 33 s on 32 vCPUs (AMD EPYC).", "HSE06 single point, 4 runs (8 k-points, cell with vacuum): from 39 s (20 atoms) to 2.4 min (40 atoms) on 16 vCPUs, summing to 6.5 min.", "Together these used 8.4 vCPU-hours and 3 s of an H100.", "These runs were for 4 cuts of its faces together."]}}